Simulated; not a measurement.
{"formula": "FrCeCl5", "space_group": "Immm", "property": "band gap", "method": {"name": "HSE06, without phonons or spin–orbit coupling, but for the values that name the coupling", "program": "dft", "known_error": "In our three tests on gaps that end in an empty f level, HSE06 without spin–orbit coupling lay 0 to 1.1 eV above the measured optical gap."}, "notes": ["The change that spin–orbit coupling makes to the gap is from HSE06 made self-consistent with it.", "Coordinates of k are in the reciprocal axes of the conventional cell.", "The remaining notes are on the crystal's structure and ground state.", "Nearly all the compounds of Fr from which the hull is built are copies of like elements' compounds, so a missing competing phase is likelier than usual."], "structure": {"cell": {"a": 5.56, "b": 7.722, "c": 11.437}, "sites": [["Fr", "2a", 0, 0, 0], ["Ce", "2c", 0.5, 0.5, 0], ["Cl", "2d", 0.5, 0, 0.5], ["Cl", "8l", 0, 0.2435, 0.3464]], "relaxed_in": "r²SCAN+U (U = 1 eV on Ce)", "starting_structure": "a guess, made by putting other elements into another crystal's structure, with its cell estimated from like compounds, by learned potentials and a fit to DFT's volumes"}, "values": {"band_gap_eV": 2.95, "gap_type": "direct", "valence_top_at": "zone-boundary point k = (0.5, 0, 0.5)", "conduction_bottom_at": "zone-boundary point k = (0.5, 0, 0.5)", "least_direct_gap_eV": 2.95, "band_gap_with_spin_orbit_eV": 2.79, "valence_top_with_spin_orbit_at": "near k = (0.51, 0, 0)", "conduction_bottom_with_spin_orbit_at": "near k = (0.51, 0, 0)", "least_direct_gap_with_spin_orbit_eV": 2.79}, "ground_state": {"method": "r²SCAN+U", "program": "dft", "energy_above_hull_meV_per_atom": 41, "band_gap_eV": 1.81, "band_gap_with_spin_orbit_eV": 1.66, "magnetic_order": "none"}, "notes_on_the_results": {"notes": ["The valence bands are as high at a point near k = (0.5, 0, 0), to within 0.01 eV.", "The remaining notes are on the crystal's structure and ground state.", "The crystal's relaxation began in space group C2/c with 14 atoms in the primitive cell, and ended within 0.03 Å of the higher symmetry of space group Immm."]}, "run_times": {"this_property": ["HSE06 single point with band energies, 2 runs (7 atoms, 45 k-points): 2.9 min (bands at 6 k-points) and 4.1 min (bands at 7 k-points) on 16 vCPUs (Intel Xeon).", "r²SCAN single point, 2 runs (7 atoms): 17 s (32 k-points) and 35 s (160 k-points) on 4 vCPUs (Intel Xeon).", "r²SCAN single point with band energies, 2 runs (7 atoms, 32 k-points): 23 s (bands at 15 k-points) and 31 s (bands at 67 k-points) on 4 vCPUs (Intel Xeon).", "r²SCAN+SOC single point with band energies (7 atoms, 24 k-points, with a search for the band edges over many further k-points): 98 s on 16 vCPUs (Intel Xeon).", "HSE06+SOC single point with band energies (7 atoms, 45 k-points, bands at 2 k-points): 6.8 min on 32 vCPUs (Intel Xeon).", "Together these used 6.0 vCPU-hours.", "Of these, the runs added for a hybrid functional (methods run: HSE06) used 46 vCPU-minutes.", "Of these, the runs added for HSE06 with spin–orbit coupling (methods run: r²SCAN, HSE06, r²SCAN+SOC, HSE06+SOC) used 5.3 vCPU-hours.", "A calculation may also rest on runs that weren't added for it."]}}